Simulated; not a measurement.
{"formula": "SrZn(CO3)2", "space_group": "R-3", "property": "phonon spectrum", "method": {"name": "harmonic phonons by finite displacements in r²SCAN", "program": "Our DFT code for the forces and phonopy 4.13 for the interpolation, with our own scripts for the force constants and sums", "known_error": "In our tests of r²SCAN, 11 of 136 crystals with a measured structure had an imaginary mode, and in 7 crystals whose lowest mode was at 20i to 73i cm⁻¹, VASP's lay within 9 cm⁻¹ of it."}, "notes": ["The force constants are from frozen waves at 8 distinct wavevectors, on a superlattice that is at least 15 Å across.", "The LO–TO splitting is from Born charges and ε∞ found by perturbation theory in our DFT code with r²SCAN.", "The optical frequencies at Γ are without the shift of the longitudinal modes.", "The zone's boundary is listed only where a wave doubles the cell.", "The dispersion's lines are in the reciprocal axes of the conventional cell, and run from Γ up to the wave that doubles the primitive cell. A point with * is interpolated, which is least sure for the lowest branches, and can make a real mode imaginary. At ζ = 0 the longitudinal modes have their shift for that direction.", "A negative frequency is an imaginary one.", "Wavevectors q are in the reciprocal axes of the conventional cell.", "The remaining notes are on the crystal's structure and ground state.", "The gap in r²SCAN is typically 20 to 30% too narrow, by our tests."], "caution": "Some of these results are doubtful; see the notes after them.", "structure": {"cell": {"a": 4.907, "c": 16.633}, "sites": [["Sr", "3a", 0, 0, 0], ["Zn", "3b", 0, 0, 0.5], ["C", "6c", 0, 0, 0.239], ["O", "18f", 0.0503, 0.2836, 0.241]], "relaxed_in": "r²SCAN", "starting_structure": "a calculated one, made by putting other elements into a structure from the Materials Project or the Crystallography Open Database and relaxing it with the learned potential PET-OMat"}, "values": {"has_imaginary_modes": true, "most_imaginary_frequency_cm-1": -16, "most_imaginary_at": "q = (0, 1/2, 1)", "highest_frequency_cm-1": 1560, "optical_frequencies_at_gamma_cm-1": [80, 103, 103, 140, 140, 167, 167, 179, 210, 275, 275, 277, 277, 284, 349, 709, 709, 712, 712, 856, 863, 1097, 1100, 1411, 1411, 1420, 1420], "highest_longitudinal_frequency_at_gamma_cm-1": 1560, "frequencies_at_zone_boundary_cm-1": {"q = (0, 1/2, 1)": [-16, 85, 100, 101, 108, 146, 150, 158, 168, 177, 217, 225, 265, 284, 291, 312, 320, 336, 698, 701, 708, 715, 859, 861, 1092, 1095, 1405, 1436, 1457, 1536], "q = (1/2, 0, 1/2)": [45, 56, 104, 110, 119, 129, 151, 176, 177, 186, 192, 215, 270, 272, 278, 311, 328, 334, 698, 703, 710, 714, 859, 861, 1092, 1095, 1413, 1442, 1472, 1528], "q = (0, 0, 3/2)": [75, 75, 78, 78, 121, 121, 123, 140, 161, 175, 175, 192, 260, 260, 294, 294, 338, 363, 708, 708, 713, 713, 866, 867, 1098, 1100, 1400, 1400, 1431, 1431]}, "dispersion_cm-1": {"(ζ, 0, 0)": {"ζ = 0": [0, 0, 0, 80, 103, 119, 140, 140, 167, 179, 200, 210, 275, 277, 277, 284, 339, 349, 709, 709, 712, 714, 856, 863, 1097, 1101, 1411, 1420, 1420, 1560], "ζ = 3/4": [41, 71, 81, 88, 107, 139, 155, 162, 163, 168, 205, 207, 261, 276, 293, 302, 319, 348, 704, 707, 710, 712, 861, 863, 1095, 1097, 1409, 1433, 1445, 1493], "ζ = 3/2": [-16, 85, 100, 101, 108, 146, 150, 158, 168, 177, 217, 225, 265, 284, 291, 312, 320, 336, 698, 701, 708, 715, 859, 861, 1092, 1095, 1405, 1436, 1457, 1536]}, "(ζ, ζ, 0)": {"ζ = 0": [0, 0, 0, 80, 103, 119, 140, 140, 167, 179, 200, 210, 275, 277, 277, 284, 339, 349, 709, 709, 712, 714, 856, 863, 1097, 1101, 1411, 1420, 1420, 1560], "ζ = 1/3*": [62, 83, 100, 111, 120, 127, 167, 173, 179, 196, 201, 214, 266, 276, 282, 312, 319, 334, 698, 704, 706, 711, 860, 860, 1092, 1093, 1425, 1439, 1463, 1533], "ζ = 1/2": [-16, 85, 100, 101, 108, 146, 150, 158, 168, 177, 217, 225, 265, 284, 291, 312, 320, 336, 698, 701, 708, 715, 859, 861, 1092, 1095, 1405, 1436, 1457, 1536]}, "(0, 0, ζ)": {"ζ = 0": [0, 0, 0, 103, 103, 140, 140, 140, 167, 167, 179, 212, 275, 275, 277, 277, 349, 355, 709, 709, 712, 712, 863, 870, 1097, 1101, 1411, 1411, 1420, 1420], "ζ = 3/4*": [40, 40, 75, 95, 95, 130, 130, 143, 173, 173, 174, 202, 263, 263, 290, 290, 344, 358, 708, 708, 713, 713, 864, 869, 1098, 1100, 1404, 1404, 1427, 1427], "ζ = 3/2": [75, 75, 78, 78, 121, 121, 123, 140, 161, 175, 175, 192, 260, 260, 294, 294, 338, 363, 708, 708, 713, 713, 866, 867, 1098, 1100, 1400, 1400, 1431, 1431]}}, "density_of_states": {"bin_width_cm-1": 100, "percent_of_modes": [11, 24, 15, 10, 0, 0, 1, 12, 7, 0, 7, 0, 0, 0, 10, 3], "percent_imaginary": "<0.1"}, "mean_frequency_cm-1": null, "zero_point_energy_meV_per_atom": null, "vibrational_entropy_J_per_K_mol_atoms": null, "isochoric_heat_capacity_J_per_K_mol_atoms": null}, "ground_state": {"method": "r²SCAN", "program": "our DFT code", "energy_above_hull_meV_per_atom": 23, "magnetic_order": "none"}, "notes_on_the_results": {"notes": ["There are imaginary modes at 1 of the 8 wavevectors that were calculated. The lowest calculated mode is 16i cm⁻¹ at q = (0, 1/2, 1). It has 43% of its kinetic energy on Sr, 37% on O and 16% on Zn, and moves the atoms mostly perpendicular to c. O moves furthest. So the crystal would probably distort at 0 K, unless zero-point motion prevents it. Heat can make such a structure stable, which harmonic phonons can't show.", "The sums over the modes don't count as values, since they need every mode to be real. With every imaginary mode taken as a real one of the same size, the sums over the zone give a mean frequency of 533 cm⁻¹, a zero-point energy of 99.1 meV per atom, and at 298 K an entropy of 19.6 and a heat capacity of 16.0 J/(K·mol of atoms). The lowest gap in the spectrum runs from 225 to 258 cm⁻¹."]}, "run_times": {"this_property": ["Our DFT code, r²SCAN single point, 51 runs: from 8 s (10 atoms, 128 k-points) to 28 s (20 atoms, 64 k-points) on 4 vCPUs (AMD EPYC), summing to 18 min.", "Our DFT code, r²SCAN single point, 60 runs (40 atoms, 32 k-points): 14 to 26 s each on 16 vCPUs, summing to 18 min.", "Our DFT code, r²SCAN DFPT permittivity and Born charges with their ground state (10 atoms, 81 k-points, further k-points of its own for the field's response): 10 s on 16 vCPUs (AMD EPYC).", "phonopy, phonon spectrum and thermal properties from given force constants (10 atoms): 5 s on 4 vCPUs (Intel Xeon).", "phonopy, phonon density of states from given force constants (10 atoms): 3 s on 4 vCPUs (Intel Xeon).", "phonopy, phonon dispersion from given force constants (10 atoms): 1 s on 4 vCPUs (Intel Xeon).", "Together these used 6.0 vCPU-hours."]}}